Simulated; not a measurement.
{"formula": "La3TaPd12", "space_group": "P4/mmm", "property": "orbital make-up of the electronic states", "method": {"name": "r²SCAN, with Löwdin's projections of the states", "program": "our DFT code", "known_error": "In our tests on 61 crystals, our DFT code and VASP agreed within 0.05 eV on a centre and 1 point on a share nine times in ten, but another choice of orbitals often changes a share by 10 to 60% of itself, and typically moves a centre by 0.1 eV, or by 0.3 for an early metal's d and 0.7 for a metal's p."}, "notes": ["Our DFT code projects the states on free atoms' orbitals, made orthogonal by Löwdin's method, and our own script averages over energy, so counts and shares are approximate.", "A shell's centre is the mean energy of the middle 80% of its filled states, over all its element's atoms, and its marks are the means around their 10% and 90% points. Its count includes its share of the bonds, so a formally empty shell has one too.", "Energies are from the Fermi level, and states are counted down to −12 eV, or −17 for La 5d and Ta 5d. A shell may have gaps between its marks, so its centre is a mean and needn't be a level. Weight in a distant band can pull a mark far out, and the centre too.", "Densities of states are of both spins, and are converged to about 5%, except beside narrow peaks and in dips. Those at the Fermi level are averaged over about 0.1 eV, so beside a steep edge they take in its tail.", "The d shell of La is wide enough to take in part of the neighbours' states, so its weight in the filled states and at the Fermi level can be too high.", "The f shell of La is empty in the free atom, so its count is mixed in from other states, and its weight in the filled states and at the Fermi level depends much on the projection.", "These states are calculated without spin–orbit coupling, which would split Ta 5d."], "caution": "Some of these results are doubtful; see the notes after them.", "structure": {"cell": {"a": 4.131, "c": 16.558}, "sites": [["La", "1a", 0, 0, 0], ["La", "2g", 0, 0, 0.2544], ["Ta", "1b", 0, 0, 0.5], ["Pd", "1c", 0.5, 0.5, 0], ["Pd", "1d", 0.5, 0.5, 0.5], ["Pd", "2h", 0.5, 0.5, 0.2621], ["Pd", "4i", 0, 0.5, 0.1299], ["Pd", "4i", 0, 0.5, 0.3917]], "relaxed_in": "r²SCAN", "starting_structure": "a calculated one from the Alexandria database"}, "values": {"filled_shells": {"La 5d": {"electrons_per_atom": 2.2, "centre_eV": -3.16, "lower_mark_eV": -4.8, "upper_mark_eV": -0.8}, "La 4f": {"electrons_per_atom": 0.3, "centre_eV": -2.72, "lower_mark_eV": -4.2, "upper_mark_eV": -1.0}, "Ta 5d": {"electrons_per_atom": 3.6, "centre_eV": -3.64, "lower_mark_eV": -5.5, "upper_mark_eV": -0.7}, "Pd 4d": {"electrons_per_atom": 9.2, "centre_eV": -3.16, "lower_mark_eV": -4.8, "upper_mark_eV": -1.6}}, "states_at_the_fermi_level_per_eV_per_atom": 0.15, "mean_states_per_eV_per_atom_in_ranges_from_the_fermi_level": {"−1.5 to 0 eV": 0.55, "−0.3 to 0 eV": 0.2, "0 to 0.3 eV": 0.15, "0 to 1.5 eV": 0.43}, "shares_at_the_fermi_level_percent": {"La 5d": 21, "Ta 5d": 18, "Pd 4d": 17, "La 4f": 3, "the rest": 42}, "states_at_the_fermi_level_per_eV_per_atom_of_its_element": {"La 5d": 0.17, "La 4f": 0.021, "Ta 5d": 0.44, "Pd 4d": 0.035}}, "ground_state": {"method": "r²SCAN", "program": "our DFT code", "energy_above_hull_meV_per_atom": 15, "magnetic_order": "none"}, "notes_on_the_results": {"notes": ["Within 1.5 eV of the Fermi level the density of states, per eV and atom and averaged over about 0.1 eV, is highest (1.24) at −1.20 eV. Within 1.5 eV of the Fermi level it is lowest (0.15) at +0.10 eV.", "The rest of the states lies in shells that aren't named, such as most elements' outer s, or in no orbital, as between the atoms. At the Fermi level it is so large that the named shells are a poor description. Most metals' empty p shells aren't projected on, so their neighbours' counts and shares take in part of that weight."]}, "run_times": {"this_property": ["Our DFT code, r²SCAN single point with density of states (16 atoms, 243 k-points, 1,024-point k-mesh for the density of states): 35 s on 16 vCPUs (Intel Xeon)."]}}